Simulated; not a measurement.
{"property": "XPS core-level shifts at a defect", "host": "bulk 2H-MoS₂", "formula": "MoS2", "space_group": "P6_3/mmc", "defect": "N on a site of S next to Ti on a site of Mo", "symbol": "N_S–Ti_Mo(-1)", "charge": -1, "series": ["Core-level shifts of N in bulk 2H-MoS₂", "Core-level shifts of Ti in bulk 2H-MoS₂", "Core-level shifts of the host's atoms around a guest on a site of S next to Ti on a site of Mo in bulk 2H-MoS₂"], "method": "Every value is calculated by DFT, and not measured, in the plane-wave PAW program VASP 6.6.1. The cell has 120 sites, on the measured lattice (Physical Review B 65, 0921051, 2002), with one mean-value k-point, a cutoff of 410 eV and the PAW files Mo_sv, N, S_GW and Ti_sv. The start is the lowest state of this charge in an earlier search of many sites, shapes and spins, in r²SCAN and HSE06. Its relaxation is in the meta-GGA r²SCAN, as a closed shell. That state's bonds, charges and core levels are used to choose at most three atoms, within 5.5 Å of the defect. On that structure, r²SCAN, the screened hybrid HSE06 and the GGA PBEsol give each one's binding energy as the difference of two total energies (ΔSCF), without and with a whole core hole. Its electron leaves the cell, the valence electrons relax, and the atoms and the other core electrons are held. The hole has no spin, and there is no spin–orbit coupling. Such an energy holds a constant of the PAW file, so only its shift is given, from a reference in the same supercell. Our own code aligns each cell with the perfect one by its far atoms' core levels, and takes out the potential of a charged defect's images, as Kumagai and Oba's point charges (Phys. Rev. B 89, 195205) in the crystal's calculated static permittivity. Bader charges are from critic2, with the smooth valence density summed in the whole density's basins, so they can differ from all-electron ones. The warm-ups start from neutral atoms' density, which in a charged cell draws a harmless warning from VASP's mixer (BRMIX).", "definitions": "A positive shift is to a higher binding energy. It's that between two peaks of one sample, with one Fermi level, in the limit of few defects. A defect that moves the Fermi level also moves all the peaks together, which isn't counted. A charged defect's own potential is counted, with no screening by free carriers or by a nearby defect of the other sign. The initial-state part is from the Kohn–Sham core level in the ground state, and the screening part is the rest, which is negative where the electrons screen the hole better than at the reference. The final state is the one that an SCF with a closed shell reached, and there are no satellites, widths or intensities. Few atoms lie beside a dilute defect, so a shift doesn't show that its peak could be seen. A small v is a vacancy.", "lab_check": "This method missed its lab check, whose mark was a mean miss of 25%. On 36 shifts of a host's atom with one or two known bonds changed, r²SCAN's mean miss was 0.63 eV, or 56% of the measured shifts' mean size (59% in HSE06 and 52% in PBEsol). Of the 34 that were measured at 0.3 eV or more, it gave 33 the right sign and 1 almost no shift, but it gave the smaller shift of Si–H in silicon the wrong sign. All are lines of O, C, Si, Ge or As, so no metal's line was checked, and none was measured at a lone defect in a bulk crystal. They are of the same bond at a surface, at an interface or in a film, where its strain, screening and charge differ. Our shift was too large in 13 of the 14 where our defect was charged (mostly O–H), and too small in 15 of the 22 where it was neutral. On 6 shifts between two forms of a guest, mostly in heavily doped or implanted samples, r²SCAN's mean miss was 2.55 eV (89%), with every sign right. Most of that miss is from two shifts in SiO₂ between forms of opposite charge, which it made about 2.5 times too large.", "known_error": "In our tests in r²SCAN, a cell about twice as large moved 35 shifts at 16 charged defects by a mean 0.02 eV (1.5% of their mean size) and at most 0.08, and 12 shifts at 6 neutral ones by a mean 0.04 eV (6%) and at most 0.15, at a deep defect in silicon. A cutoff of 600 eV with harder PAW files for the light elements moved 20 shifts by a mean 0.01 eV (0.7%). Like atoms' core levels in the perfect cells differ by up to 0.04 eV, and mostly by under 0.01, so a shift of under 0.1 eV means little. Searching 61 defects again, with three times the random moves, found a lower state at 7 of their 183 stable charges (4%).", "notes": ["In our test on one pair of gas molecules, the frozen core of this PAW file for Mo made the Mo 3d shift 7% larger than all-electron ΔSCF's in PySCF."], "lines": [{"line": "N 1s", "atom": "N1", "which": "the defect's own N", "neighbours_in_r²SCAN": "1 Ti at 1.97 Å and 2 Mo at 1.98 Å", "Bader_charge_in_r²SCAN_e": -1.15, "against": "the line of N_S(-1) in the same crystal", "shift_eV": {"r²SCAN": -0.08, "HSE06": 0.01, "PBEsol": -0.09}, "agreement_between_methods": "The three methods agree that it's within 0.1 eV of zero. They span 0.10 eV.", "parts_in_r²SCAN_eV": {"initial_state": 0.15, "screening": -0.23}, "alignment_and_images_included_in_r²SCAN_eV": -0.05, "reference_sites_in_r²SCAN": [{"neighbours": "3 Mo at 2.02 Å", "Bader_charge_e": -1.12}]}, {"line": "Ti 2p", "atom": "Ti2", "which": "the defect's own Ti", "neighbours_in_r²SCAN": "1 N at 1.97 Å and 5 S at 2.43 to 2.49 Å", "Bader_charge_in_r²SCAN_e": 1.68, "against": "the line of Ti_Mo(-2) in the same crystal", "shift_eV": {"r²SCAN": 0.66, "HSE06": 0.74, "PBEsol": 0.61}, "agreement_between_methods": "The three methods agree on the sign. They span 0.13 eV, or 19% of their mean size.", "parts_in_r²SCAN_eV": {"initial_state": 0.66, "screening": 0.0}, "alignment_and_images_included_in_r²SCAN_eV": 0.19, "reference_sites_in_r²SCAN": [{"neighbours": "6 S at 2.40 Å", "Bader_charge_e": 1.6}]}, {"line": "Mo 3d", "atom": "Mo3", "which": "the Mo whose bonds the defect changes most, or one of several such, which is on or near a site of its own, 2.0 Å from the nearest part of the defect", "neighbours_in_r²SCAN": "1 N at 1.98 Å and 5 S at 2.40 to 2.43 Å", "Bader_charge_in_r²SCAN_e": 1.4, "against": "the line of Mo in the perfect crystal", "shift_eV": {"r²SCAN": -0.49, "HSE06": -0.47, "PBEsol": -0.48}, "agreement_between_methods": "The three methods agree on the sign. They span 0.02 eV, or 4% of their mean size.", "parts_in_r²SCAN_eV": {"initial_state": -0.47, "screening": -0.02}, "alignment_and_images_included_in_r²SCAN_eV": -0.36, "reference_sites_in_r²SCAN": [{"neighbours": "6 S at 2.40 Å", "Bader_charge_e": 1.26}]}], "structure_in_r²SCAN": {"shape": "One N lies 0.63 Å from a 3-fold site of S, with 1 Ti at 1.97 Å and 2 Mo at 1.98 Å. One Ti lies on a 6-fold site of Mo, with 1 N at 1.97 Å, 5 S at 2.43 to 2.49 Å and 2 Mo at 3.03 Å. Those two atoms are 1.97 Å apart.", "largest_force_eV_per_Å": 0.02, "triplet_above_the_closed_shell_at_this_structure_and_k_point_eV": 0.55, "nearest_and_most_shifted_atoms": {"columns": "atom, x, y and z (Å from the defect's middle), Bader charge (e), and initial-state shift (eV; Mo 3d, N 1s, S 2p and Ti 2p) from its own site in the perfect crystal, or for one of the defect's own atoms from its reference", "rows": ["N1 0.755 -0.436 -0.456 -1.15 +0.15", "Ti2 -0.755 0.437 0.456 +1.68 +0.66", "Mo3 2.275 0.408 0.497 +1.40 -0.47", "Mo4 0.784 -2.175 0.497 +1.40 -0.47", "S5 -2.406 -0.453 -1.081 -0.72 -0.79", "S6 -0.809 2.312 -1.081 -0.72 -0.79", "S7 -2.432 -0.452 1.979 -0.73 -0.84", "S8 -0.822 2.336 1.978 -0.72 -0.84", "S9 0.784 -0.452 2.198 -0.69 -1.02", "S10 -0.807 -3.107 -1.087 -0.66 -0.49", "S11 2.293 2.256 -1.087 -0.66 -0.49", "S12 3.879 -0.448 -1.084 -0.65 -0.43", "S13 2.324 -3.147 -1.082 -0.65 -0.43", "Mo14 -2.445 -2.283 0.445 +1.26 -0.49", "Mo15 0.757 3.265 0.444 +1.26 -0.48", "Mo16 -2.409 3.245 0.439 +1.27 -0.43"]}, "references": {"N_S(-1)": "One N lies 0.54 Å from a 3-fold site of S, with 3 Mo at 2.02 Å.", "Ti_Mo(-2)": "One Ti lies on a 6-fold site of Mo, with 6 S at 2.40 Å."}, "primitive_cell_Å": ["3.1690 0.0000 0.0000", "-1.5845 2.7444 0.0000", "0.0000 0.0000 12.3240"], "supercell_matrix": [[4, 0, 0], [0, -1, -1], [3, 5, 0]], "nearest_image_Å": 12.7}, "run_times": ["r²SCAN relaxation in VASP, with core levels and a triplet's single point, 3 runs (120 atoms): 513 to 610 s each on 16 vCPUs (AMD EPYC, Intel Xeon).", "r²SCAN relaxation of the perfect cell in VASP, with core levels (120 atoms): 295 s on 16 vCPUs (AMD EPYC).", "r²SCAN single point in VASP, and its Bader charges in critic2, 4 runs (120 atoms): 220 to 639 s each on 16 vCPUs (AMD EPYC, Intel Xeon).", "r²SCAN single points without a core hole and with each, in VASP, from a semilocal warm-up, 5 runs (120 atoms): 392 to 938 s each on 16 vCPUs (AMD EPYC, Intel Xeon).", "HSE06 single point without a core hole, in VASP, from a semilocal warm-up, 4 runs (120 atoms): 1,136 to 1,581 s each on 16 vCPUs (AMD EPYC, Intel Xeon).", "HSE06 single point with a core hole, in VASP, from a semilocal warm-up, 7 runs (120 atoms): 1,274 to 15,059 s each on 16 vCPUs (AMD EPYC, Intel Xeon).", "PBEsol single points without a core hole and with each, in VASP, from a semilocal warm-up, 5 runs (120 atoms): 191 to 711 s each on 16 vCPUs (AMD EPYC, Intel Xeon).", "PBEsol single point without a core hole, in VASP, from a semilocal warm-up (120 atoms): 118 s on 16 vCPUs (AMD EPYC)."]}